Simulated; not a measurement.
{"formula": "Zr2I3Cl3", "space_group": "Amm2", "property": "effective masses", "method": {"name": "r²SCAN+rVV10 without spin–orbit coupling or phonons, as the bare bands' conductivity masses, averaged over each edge's carriers at 300 K", "program": "The DFT code and BoltzTraP2 26.3.1"}, "notes": ["A carrier's mass is the harmonic mean over directions.", "The distance to the next band is the least at one k-point, among the states within 0.1 eV of the edge.", "Coordinates of k are in the reciprocal axes of the conventional cell."], "caution": "Some of these results are doubtful; see the notes after them.", "values": {"electron_mass_mₑ": 2.1, "electron_masses_by_direction_mₑ": {"along b": 1.1, "along c": 2.7, "along a": 7.0}, "electron_density_of_states_mass_mₑ": 2.9, "effective_density_of_conduction_states_at_300_K_per_cm3": 1.2e+20, "conduction_bottom_at": "zone-boundary point k = (0, 1, 0)", "distance_to_the_next_conduction_band_eV": 0.23, "hole_mass_mₑ": 0.33, "hole_masses_by_direction_mₑ": {"along a": 0.11, "along c": 15, "along b": 36}, "hole_density_of_states_mass_mₑ": 3.0, "effective_density_of_valence_states_at_300_K_per_cm3": 1.3e+20, "valence_top_at": "zone-boundary point k = (0.5, 0.5, 0.5)", "distance_to_the_next_valence_band_eV": 2.41}, "structure": {"cell": {"a": 6.266, "b": 12.108, "c": 7.12}, "sites": [["Zr", "4c", 0.2586, 0, 0], ["I", "2a", 0, 0, 0.3406], ["I", "4e", 0.5, 0.1814, 0.1481], ["Cl", "2b", 0.5, 0, 0.7101], ["Cl", "4d", 0, 0.139, 0.8456]], "relaxed_in": "r²SCAN+rVV10", "starting_structure": "a calculated one from the Open Quantum Materials Database"}, "ground_state": {"method": "r²SCAN+rVV10", "program": "dft", "energy_above_hull_meV_per_atom": 22, "magnetic_order": "none"}, "notes_on_the_results": {"notes": ["The gap of these bands, 0.29 eV, is well under HSE06's with spin–orbit coupling, 0.80, so a light band's mass is probably too light.", "The remaining notes are on the crystal's structure and ground state.", "In r²SCAN+rVV10, a gap as narrow as this crystal's is often half the real one, or less."], "on_the_method": {"known_error": "These bands' gap is far from HSE06's, which our tests don't cover, and a light band's mass can then be off by a factor of two or more."}}, "run_times": {"this_property": ["r²SCAN+rVV10 single point with band energies (8 atoms, 96 k-points, bands at 45 k-points): 13 s on 4 vCPUs (AMD EPYC).", "r²SCAN+rVV10 single point with band energies, 5 runs (8 atoms, 96 k-points): from 8 s (bands at 237 k-points) to 33 s (bands at 320 k-points) on 16 vCPUs, summing to 82 s.", "BoltzTraP2, band interpolation and Boltzmann transport (8 atoms, 5 bands, 750 irreducible k-points): 20 s on 4 vCPUs (AMD EPYC).", "Together these used 24 vCPU-minutes."]}}